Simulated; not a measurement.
{"formula": "Ge4SeS3", "space_group": "P-1", "property": "self-trapping of a carrier as a small polaron", "of": {"carrier": "hole"}, "method": {"name": "r²SCAN+rVV10 supercell at one k-point, searched from several distortions in PBEsol, with the carrier's self-interaction avoided by taking its energy from an orbital of the distorted, neutral cell and its forces from a run with a twentieth of it", "program": "VASP 6.6.1, with our DFT code for the permittivities", "known_error": "In 34 cases in oxides and halides, of which only three were free holes, it agreed with measurement on whether a carrier traps itself."}, "notes": ["Only a few of the crystal's bonds and sites were distorted, so a trap elsewhere isn't ruled out.", "The remaining notes are on the crystal's structure and ground state.", "The gap in r²SCAN+rVV10 is typically 20 to 30% too narrow, by our tests."], "structure": {"cell": {"a": 5.772, "b": 5.772, "c": 11.264, "alpha": 101.97, "beta": 101.65, "gamma": 101.43}, "sites": [["Ge", "2i", 0.114, 0.2517, 0.117], ["Ge", "2i", 0.2436, 0.624, 0.6295], ["Ge", "2i", 0.2426, 0.8628, 0.3712], ["Ge", "2i", 0.3783, 0.2492, 0.8776], ["Se", "2i", 0.2989, 0.2984, 0.3498], ["S", "2i", 0.194, 0.2135, 0.6569], ["S", "2i", 0.2077, 0.6945, 0.1495], ["S", "2i", 0.2967, 0.8087, 0.8512]], "relaxed_in": "r²SCAN+rVV10", "starting_structure": "an ordered model of a disordered alloy, made by putting other elements into a structure from the Materials Project or the Crystallography Open Database and relaxing it with the learned potential PET-OMat"}, "values": {"trapping_energy_eV": 0.0}, "ground_state": {"method": "r²SCAN+rVV10", "program": "our DFT code", "energy_above_hull_meV_per_atom": 27, "magnetic_order": "none"}, "notes_on_the_results": {"notes": ["The supercell has 64 atoms, and its images lie 11.5 Å apart. In that cell, at one mean-value k-point, away from Γ, VASP relaxed six starting distortions with PBEsol, in which none bound the hole, and then the likeliest of them with r²SCAN+rVV10. In r²SCAN+rVV10, at that k-point, the undistorted cell's highest filled orbital is 46% on S, 34% on Ge and 21% on Se, counting only what lies within spheres about the atoms.", "No self-trapped hole was found. From the likeliest starting structure it spread too far to count as localised in both functionals, even when the forces that it exerts on the atoms were artificially increased. So the trapping energy is given as 0. A large polaron, wider than the cell, isn't ruled out.", "A starting distortion around a single atom was calculated for S, Ge and Se. A lower state may have been missed, since the starting structures covered two of the three sites of S and one of the four sites of Ge."]}, "run_times": {"this_property": ["Our DFT code, r²SCAN single point, 2 runs (16 atoms): 17 s (32 k-points) and 72 s (120 k-points) on 4 vCPUs (Intel Xeon).", "Our DFT code, r²SCAN single point with band energies (16 atoms, 32 k-points, bands at 139 k-points): 3 s on one H100 GPU.", "Our DFT code, r²SCAN single point with band energies, 2 runs (16 atoms, 32 k-points): 23 s (bands at 15 k-points) and 28 s (bands at 52 k-points) on 4 vCPUs (Intel Xeon 6975P-C).", "Our DFT code, r²SCAN DFPT Γ-point phonons, permittivity and Born charges with their ground state (16 atoms, 84 k-points, further k-points of its own for the field's response): 2.9 min on 16 vCPUs (AMD EPYC)."]}}